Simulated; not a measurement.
{"formula": "SrCa2V2O8", "space_group": "R-3m", "property": "lattice thermal conductivity", "of": {"temperature_K": 300}, "method": {"name": "harmonic phonons by finite displacements in r²SCAN", "program": "Our DFT code for the forces and phonopy 4.13 for the interpolation, with our own scripts for the force constants and sums", "known_error": "In our tests of r²SCAN, 11 of 136 crystals with a measured structure had an imaginary mode, and in 7 crystals whose lowest mode was at 20i to 73i cm⁻¹, VASP's lay within 9 cm⁻¹ of it."}, "notes": ["The remaining notes are on the crystal's structure and ground state.", "In our tests on thirteen oxides of pentavalent V, the gap in r²SCAN was from 13% narrower than the measured one to 30% wider, and more often wider."], "caution": "Some of these results are doubtful; see the notes after them.", "structure": {"cell": {"a": 5.526, "c": 19.248}, "sites": [["Sr", "3a", 0, 0, 0], ["Ca", "6c", 0, 0, 0.1989], ["V", "6c", 0, 0, 0.4066], ["O", "6c", 0, 0, 0.3181], ["O", "18h", 0.1658, 0.8342, 0.1039]], "relaxed_in": "r²SCAN", "starting_structure": "a calculated one from the Open Quantum Materials Database"}, "values": {"conductivity_W_per_m_K": null}, "ground_state": {"method": "r²SCAN", "program": "our DFT code", "energy_above_hull_meV_per_atom": 1, "magnetic_order": "none"}, "notes_on_the_results": {"notes": ["No conductivity was calculated, since the Boltzmann equation needs every phonon to be real.", "There are imaginary modes at 4 of the 4 wavevectors that were calculated. The lowest calculated mode is 143i cm⁻¹ at Γ. It has 100% of its kinetic energy on O, and moves the atoms mostly perpendicular to c. O moves furthest. So the crystal would distort at 0 K, unless zero-point motion prevents it. Heat can make such a structure stable, which harmonic phonons can't show."]}, "run_times": {"this_property": ["Our DFT code, r²SCAN single point, 45 runs: from 11 s (13 atoms, 4×4×4 k-mesh) to 53 s (26 atoms, 32 k-points) on 4 vCPUs, summing to 25 min.", "Our DFT code, r²SCAN DFPT permittivity and Born charges with their ground state (13 atoms, 4×4×4 k-mesh, further k-points of its own for the field's response): 10 s on 16 vCPUs (Intel Xeon).", "phonopy, phonon spectrum and thermal properties from given force constants (13 atoms): 9 s on 4 vCPUs (Intel Xeon).", "phonopy, phonon density of states from given force constants (13 atoms): 5 s on 4 vCPUs (Intel Xeon).", "Together these used 1.7 vCPU-hours."]}}